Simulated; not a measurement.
{"formula": "C5H5CoN7O2", "space_group": "P2_1/c", "property": "effective masses", "method": {"name": "r²SCAN+rVV10 without spin–orbit coupling or phonons, as the bare bands' conductivity masses, averaged over each edge's carriers at 300 K", "program": "The DFT code and BoltzTraP2 26.3.1"}, "notes": ["The layers lie in the bc plane.", "A carrier's mass is the harmonic mean over directions.", "The distance to the next band is the least at one k-point, among the states within 0.1 eV of the edge.", "A density-of-states mass is that of one band with both spins which would hold as many carriers.", "The moments are held in their order, which a real crystal may have lost at 300 K. Another order, even of nearly the same energy, can halve or double a heavy mass.", "Coordinates of k are in the reciprocal axes of the conventional cell.", "The remaining notes are on the crystal's structure and ground state.", "r²SCAN makes azides too stable beside N₂. So an azide can seem stable though the real one would release energy by giving off N₂.", "Without a U, the gap in r²SCAN+rVV10 of a compound with moments on an open d shell can be several times too narrow.", "r²SCAN+rVV10 can choose the wrong magnetic order, or give one to a crystal that really has none."], "caution": "Some of these results are doubtful; see the notes after them.", "values": {"electron_mass_mₑ": 8.2, "electron_masses_by_direction_mₑ": {"along c": 3.2, "normal to the bc plane": 33, "along b": 43}, "electron_mass_within_layers_mₑ": 6.0, "electron_density_of_states_mass_mₑ": 6.5, "effective_density_of_conduction_states_at_300_K_per_cm3": 4.1e+20, "conduction_bottom_at": "zone-boundary point k = (0.5, 0, 0)", "distance_to_the_next_conduction_band_of_its_spin_eV": 0.0, "distance_to_the_conduction_bottom_of_the_other_spin_eV": 0.42, "hole_mass_mₑ": 22, "hole_masses_by_direction_mₑ": {"at 17° from [101]": 16, "along b": 19, "at 18° from [10−1]": 44}, "hole_mass_within_layers_mₑ": 22, "hole_density_of_states_mass_mₑ": 9.1, "effective_density_of_valence_states_at_300_K_per_cm3": 6.9e+20, "valence_top_at": "near k = (0.3, 0, 0.27)", "distance_to_the_next_valence_band_of_its_spin_eV": 0.0, "distance_to_the_valence_top_of_the_other_spin_eV": 0.37}, "structure": {"cell": {"a": 6.874, "b": 10.035, "c": 12.651, "beta": 112.61}, "sites": [["Co", "4e", 0.1892, 0.1115, 0.0409], ["C", "4e", 0.2071, 0.1061, 0.2937], ["C", "4e", 0.2064, 0.1995, 0.3752], ["C", "4e", 0.2264, 0.5272, 0.8277], ["C", "4e", 0.2279, 0.053, 0.5105], ["C", "4e", 0.2383, 0.5504, 0.9376], ["O", "4e", 0.1999, 0.0663, 0.8757], ["O", "4e", 0.4867, 0.6114, 0.3877], ["N", "4e", 0.1415, 0.5978, 0.5451], ["N", "4e", 0.1918, 0.195, 0.7195], ["N", "4e", 0.1946, 0.175, 0.1983], ["N", "4e", 0.1998, 0.1808, 0.8251], ["N", "4e", 0.2108, 0.1814, 0.4804], ["N", "4e", 0.243, 0.6841, 0.6063], ["N", "4e", 0.3378, 0.7307, 0.1652], ["H", "4e", 0.2343, 0.6086, 0.7739], ["H", "4e", 0.2339, 0.0315, 0.5955], ["H", "4e", 0.2553, 0.6514, 0.9692], ["H", "4e", 0.3867, 0.5385, 0.3843], ["H", "4e", 0.4305, 0.6559, 0.3136]], "relaxed_in": "r²SCAN+rVV10", "starting_structure": "a measured one from the Crystallography Open Database"}, "ground_state": {"method": "r²SCAN+rVV10", "program": "dft", "energy_above_hull_meV_per_atom": 370, "magnetic_order": "ferromagnetic", "kind_of_order_is_decided_in_this_method": false}, "notes_on_the_results": {"notes": ["The valence band comes within 0.02 eV of its top at the zone-boundary point k = (0.5, 0, 0) too.", "HSE06 puts the conduction bottom at zone-boundary point k = (0.5, 0.5, 0), so the electrons' masses may differ from these.", "HSE06 puts the valence top at Γ, so the holes' masses may differ from these.", "The gap of these bands, 1.46 eV, is well under HSE06's, 3.32, but HSE06 can overstate the gaps of such compounds, so either may be the nearer.", "A check of the slopes at some points suggests that the interpolation makes the electrons about 10% too heavy.", "The remaining notes are on the crystal's structure and ground state.", "The magnetic order is undecided, since the lowest states are too close to rank with confidence.", "The gap depends on the order: in r²SCAN+rVV10 and on the same k-points, another state, with opposed spins and no net moment, has a gap that is 0.10 eV wider."], "on_the_method": {"known_error": "We have no test on magnets or on bands as narrow as its electrons' and holes', whose masses depend strongly on the functional, and whose real carriers often hop as small polarons."}}, "run_times": {"this_property": ["r²SCAN+rVV10 single point with band energies, 8 runs (80 atoms, 60 k-points, spin-polarised): from 57 s (bands at 26 k-points) to 4.0 min (bands at 160 k-points) on 16 vCPUs (AMD EPYC), summing to 23 min.", "BoltzTraP2, band interpolation and Boltzmann transport (80 atoms, 17 bands, 337 irreducible k-points): 5 s on 4 vCPUs (AMD EPYC).", "Together these used 6.2 vCPU-hours."]}}